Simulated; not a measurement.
{"formula": "CuAu2Te4", "space_group": "C2/m", "property": "Mössbauer parameters", "of": {"nucleus": "197Au"}, "method": {"name": "r²SCAN", "program": "dft", "known_error": "Those of linear gold(I) were 11 to 38% too small, and those of square-planar gold(III) up to 1.9 mm/s off, most of all where the measured one is near zero."}, "notes": ["Spin–orbit coupling is left out, which can move the gradients at and beside Au and Te. In our tests it moved some heavy elements' by next to nothing, and Bi's in Bi₂Se₃ by over half."], "values": {"sites": {"Au": {"isomer_shift_mm_per_s": null, "quadrupole_splitting_mm_per_s": 0.23, "Vzz_1e21_V_per_m2": 2.07, "asymmetry": 0.5, "Vzz_axis": "towards a neighbouring Te"}}}, "structure": {"cell": {"a": 13.038, "b": 4.268, "c": 7.445, "beta": 124.4}, "sites": [["Cu", "2a", 0, 0, 0], ["Au", "4i", 0.2533, 0, 0.2599], ["Te", "4i", 0.1099, 0, 0.4539], ["Te", "4i", 0.387, 0, 0.0571]], "relaxed_in": "r²SCAN", "starting_structure": "a calculated one from the Alexandria database"}, "ground_state": {"method": "r²SCAN", "program": "dft", "energy_above_hull_meV_per_atom": 114, "magnetic_order": "none"}, "notes_on_the_results": {"notes": ["The parameters are for atoms at rest. Velocities are for the γ ray of 77.3 keV. The splitting has the sign of eQVzz, for the ground level's tabulated quadrupole moment Q of +547 mb (Stone, IAEA, INDC(NDS)-0833, 2021).", "At Au the isomer shift comes out as +0.55 mm/s.", "At Au, a coarser mesh of k-points changes the quadrupole splitting by 0.04 mm/s.", "By Löwdin's projections in the DFT code, Au's d orbitals hold 9.64 electrons, and dxy + dx²−y² − (dxz + dyz)/2 − dz² is −0.01, with z along the axis of Vzz. These counts move charge from anions to cations, so they compare only between sites with like neighbours, and to about 0.03 electron. A positive imbalance makes Vzz more positive, but uneven p orbitals, which aren't counted, often outweigh it.", "The isomer shift is against a source in Pt, from the density at the nucleus by a straight line that is fitted to the measured shifts of 12 sites. It misses those by nearly a fifth of their range, so the shift isn't given as a value."]}, "run_times": {"this_property": ["r²SCAN single point with electric field gradients (7 atoms, 2,304 k-points): 37 s on 16 vCPUs (Intel Xeon).", "r²SCAN single point with electric field gradients on a coarser k-mesh as a check (7 atoms, 1,080 k-points): 4.9 min on 4 vCPUs (Intel Xeon).", "r²SCAN single point (7 atoms, 540 k-points): 14 s on 16 vCPUs (AMD EPYC).", "Together these used 33 vCPU-minutes."]}}